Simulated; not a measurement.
{"formula": "CaPd3Sn2", "space_group": "C2/m", "property": "Bader charges", "method": {"name": "r²SCAN, with Bader's analysis of the density", "program": "our DFT code", "known_error": "In our tests on over 100 crystals, our DFT code's and VASP's mean charges of an element differed by 0.01 e in the median, and by about 0.3 e at most, in perchlorates, where our DFT code's match a calculation with all the electrons."}, "notes": ["Sites are numbered by element in the order of the structure's list, and are given only where an element's atoms differ by 0.05 e or more.", "A Bader charge is not an oxidation state: in a salt it's usually smaller, and in an alloy it also counts how the atoms share the space.", "Our own script averages the atoms' charges, and gives any maximum of the density on a bond between two like atoms of a non-metal or metalloid to those atoms.", "Electrons between the atoms, as in an electride, count as an atom's unless the density has a maximum there.", "The values leave out spin–orbit coupling."], "caution": "The crystal's structure or ground state is in some doubt; see the notes after the results.", "values": {"mean_charges_e": {"Ca": 1.42, "Pd": -0.64, "Sn": 0.25}, "charges_of_unlike_sites_e": {"Pd1": -0.58, "Pd2": -0.55, "Pd3": -0.66, "Pd4": -0.76, "Pd5": -0.65, "Sn1": 0.3, "Sn2": 0.39, "Sn3": 0.06}, "mean_basin_volumes_Å3": {"Ca": 14.4, "Pd": 21.4, "Sn": 22.2}}, "structure": {"cell": {"a": 17.726, "b": 4.237, "c": 10.22, "beta": 106.05}, "sites": [["Ca", "2a", 0, 0, 0], ["Ca", "4i", 0.1666, 0, 0.7122], ["Pd", "2d", 0, 0.5, 0.5], ["Pd", "4i", 0.0426, 0, 0.3279], ["Pd", "4i", 0.2144, 0, 0.3971], ["Pd", "4i", 0.3178, 0, 0.0367], ["Pd", "4i", 0.3897, 0, 0.8113], ["Sn", "4i", 0.191, 0, 0.1282], ["Sn", "4i", 0.3615, 0, 0.5426], ["Sn", "4i", 0.457, 0, 0.2202]], "relaxed_in": "r²SCAN", "starting_structure": "a calculated one from the Alexandria database"}, "ground_state": {"method": "r²SCAN", "program": "our DFT code", "energy_above_hull_meV_per_atom": 36, "magnetic_order": "none"}, "notes_on_the_results": {"notes": ["The remaining notes are on the crystal's structure and ground state.", "The crystal lies 36 meV per atom above another structure of this formula, one built by analogy with a form of CePd₃Sn₂, in space group Pnma."]}, "run_times": {"this_property": ["Our DFT code, r²SCAN single point with Bader charges (18 atoms, 288 k-points): 50 s on 16 vCPUs (Intel Xeon)."]}}